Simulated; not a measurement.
{"formula": "Li4Np3Se8", "space_group": "R-3m", "property": "effective masses", "method": {"name": "r²SCAN+rVV10 without spin–orbit coupling or phonons, as the bare bands' conductivity masses, averaged over each edge's carriers at 300 K", "program": "The DFT code and BoltzTraP2 26.3.1", "known_error": "We have no test on magnets or on bands as narrow as its electrons', whose masses depend strongly on the functional, and whose real carriers often hop as small polarons."}, "notes": ["A carrier's mass is the harmonic mean over directions.", "The distance to the next band is the least at one k-point, among the states within 0.1 eV of the edge.", "The masses are averaged over magnetic domains.", "The moments are held in their order, which a real crystal may have lost at 300 K. Another order, even of nearly the same energy, can halve or double a heavy mass.", "Values are capped at 50 mₑ. A heavier mass is only rough, and the interpolation's noise can make it far too light.", "In reality an actinide's 5f bands are much changed by spin–orbit coupling and by correlation, which are left out, so the figures for any edge that is made of them are only a rough guide.", "The remaining notes are on the crystal's structure and ground state.", "A partly filled 5f shell has several states in r²SCAN, and a calculation can end in one that is up to 0.1 eV per atom above the lowest, with another gap and another ranking of the magnetic orders.", "The ground state's moments on neptunium are the spins alone, without the orbital moments that spin–orbit coupling brings. The real moments on neptunium, and their order, may be quite different, or they may vanish.", "r²SCAN puts the filled 5f levels of neptunium too high and the empty ones too low, so the real gap may be much wider than r²SCAN's.", "With spin–orbit coupling a gap in r²SCAN+rVV10 is usually too narrow, so it needn't be nearer the real one than the gap without.", "r²SCAN+rVV10 can choose the wrong magnetic order, or give one to a crystal that really has none."], "caution": "Some of these results are doubtful; see the notes after them.", "values": {"electron_mass_mₑ": 24, "electron_masses_by_direction_mₑ": {"in the ab plane": 17, "along c": "over 50"}, "electron_density_of_states_mass_mₑ": 17, "effective_density_of_conduction_states_at_300_K_per_cm3": 1.8e+21, "distance_to_the_next_conduction_band_of_its_spin_eV": 0.0, "hole_mass_mₑ": 1.7, "hole_masses_by_direction_mₑ": {"in the ab plane": 1.5, "along c": 2.1}, "hole_density_of_states_mass_mₑ": 2.1, "effective_density_of_valence_states_at_300_K_per_cm3": 7.8e+19, "distance_to_the_next_valence_band_of_its_spin_eV": 0.02}, "structure": {"cell": {"a": 8.151, "c": 20.183}, "sites": [["Li", "3a", 0, 0, 0], ["Li", "3b", 0, 0, 0.5], ["Li", "6c", 0, 0, 0.3665], ["Np", "9d", 0.5, 0, 0.5], ["Se", "6c", 0, 0, 0.2443], ["Se", "18h", 0.1637, 0.8363, 0.0885]], "relaxed_in": "r²SCAN+rVV10", "starting_structure": "a calculated one from the Alexandria database"}, "ground_state": {"method": "r²SCAN+rVV10", "program": "dft", "energy_above_hull_meV_per_atom": 74, "magnetic_order": "antiferromagnetic"}, "notes_on_the_results": {"notes": ["Electrons: 17.0 mₑ in the ab plane and 160 along c, with a harmonic mean of 24.2. Their density-of-states mass, with all bands and valleys, is 17.1 mₑ. At the edge's own wavevector, the next band of its spin lies 0.17 eV higher. Among the states within 0.1 eV of the edge, that vertical distance falls to zero.", "The gap of these bands, 1.05 eV, is well under HSE06's, 1.89, so their edges may be other states than the real ones, or have other shapes.", "The magnetic cell is twice as large as the crystal's primitive cell. That folds the bands, so the next band can be the same one, brought from another wavevector.", "The remaining notes are on the crystal's structure and ground state.", "The ground state's band edges weren't searched for again with spin–orbit coupling, so its gap with that may be too wide."]}, "run_times": {"this_property": ["r²SCAN+rVV10 single point with band energies, 7 runs (30 atoms, 64 k-points, spin-polarised): from 9.5 min (bands at 5 k-points) to 38 min (bands at 320 k-points) on 16 vCPUs (Intel Xeon), summing to 2.6 h.", "BoltzTraP2, band interpolation and Boltzmann transport (30 atoms, 38 bands, 443 irreducible k-points): 16 s on 4 vCPUs (Intel Xeon).", "Together these used 41 vCPU-hours."]}}